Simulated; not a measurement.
{"series": "Core levels after adsorption of SiFx on bare Cu(111)", "what_changes": "the number of F", "about": "These values are gathered from the members' own records, and the series may have further members that aren't given here. A pair of members is compared in the methods that have both. The methods disagree on it if two put it in opposite orders, each by more than any stated margin, and it's otherwise too close to tell if one is within that margin. Signs are counted likewise. A percentage is null where the mean size is within the margin. Agreement between methods doesn't show that they're right.", "quantities": [{"quantity": "Si 2p3/2 binding energy from the Fermi level, in eV", "methods_and_checks": ["Plane-wave PAW DFT in VASP 6.6.1, as the difference of total energies with and without a core hole, corrected on a surface for the hole's periodic images. Each functional takes the same structure, which r²SCAN+rVV10 in our DFT code relaxed, mostly from a learned potential's proposal. Each element's binding energies are tied to one measured line, so the functionals' agreement on their size shows little, and it's their changes between members that test them. The runs have a frozen core, and on our test molecules r²SCAN's 2p shifts of Al, Si, P and S were on average 6 to 7% larger than all-electron PySCF's, by up to 0.6 eV, and some metals' were off by as large a share or more. A small shift whose initial- and final-state parts nearly cancel can be off by a larger one. A member with unlike atoms of an element gives the sort that its note names. Unless the quantity names an element, that atom can be of another element from one member to the next, as the one that binds comes first. Outside metals each face has its own zero, its vacuum level, so a change of binding energy between faces includes that of their potentials, and spectra wouldn't show it as it stands. Members can differ in their site and coverage, and their own records have the known errors."], "members": [{"member": "SiF2", "note": "2p3/2 of Si in SiF2, bonded to 2 F, and to 3 Cu of the surface; its sort is unchecked against measurements", "r²SCAN": 100.87, "RPBE": 100.87, "PBEsol": 100.94}, {"member": "SiF3", "note": "2p3/2 of Si in SiF3, bonded to 3 F, and to Cu of the surface; its sort is unchecked against measurements", "r²SCAN": 101.73, "RPBE": 101.67, "PBEsol": 101.62}], "agreement": {"margin": 0.1, "all methods": {"on_each_member's_sign": {"agree": 2, "disagree": 0}, "on_each_pair's_order": {"agree": 1, "disagree": 0}}, "RPBE against r²SCAN": {"on_each_member's_sign": {"agree": 2, "disagree": 0}, "on_each_pair's_order": {"agree": 1, "disagree": 0}, "mean_difference": -0.03, "mean_absolute_difference_as_percent_of_the_mean_size": 0.0, "mean_absolute_difference_in_changes_between_members_as_percent_of_their_mean_size": 7.0}, "PBEsol against r²SCAN": {"on_each_member's_sign": {"agree": 2, "disagree": 0}, "on_each_pair's_order": {"agree": 1, "disagree": 0}, "mean_difference": -0.02, "mean_absolute_difference_as_percent_of_the_mean_size": 0.1, "mean_absolute_difference_in_changes_between_members_as_percent_of_their_mean_size": 20.9}}}, {"quantity": "F 1s binding energy from the Fermi level, in eV", "methods_and_checks": ["Plane-wave PAW DFT in VASP 6.6.1, as the difference of total energies with and without a core hole, corrected on a surface for the hole's periodic images. Each functional takes the same structure, which r²SCAN+rVV10 in our DFT code relaxed, mostly from a learned potential's proposal. Each element's binding energies are tied to one measured line, so the functionals' agreement on their size shows little, and it's their changes between members that test them. The runs have a frozen core, and on our test molecules r²SCAN's 2p shifts of Al, Si, P and S were on average 6 to 7% larger than all-electron PySCF's, by up to 0.6 eV, and some metals' were off by as large a share or more. A small shift whose initial- and final-state parts nearly cancel can be off by a larger one. A member with unlike atoms of an element gives the sort that its note names. Unless the quantity names an element, that atom can be of another element from one member to the next, as the one that binds comes first. Outside metals each face has its own zero, its vacuum level, so a change of binding energy between faces includes that of their potentials, and spectra wouldn't show it as it stands. Members can differ in their site and coverage, and their own records have the known errors."], "members": [{"member": "SiF2", "note": "1s of F in SiF2, bonded to Si; its sort is unchecked against measurements", "r²SCAN": 685.52, "RPBE": 685.47, "PBEsol": 685.51}, {"member": "SiF3", "note": "1s of F in SiF3, bonded to Si; its sort is unchecked against measurements", "r²SCAN": 685.54, "RPBE": 685.47, "PBEsol": 685.45}], "agreement": {"margin": 0.1, "all methods": {"on_each_member's_sign": {"agree": 2, "disagree": 0}, "on_each_pair's_order": {"agree": 0, "disagree": 0, "too_close_to_tell": 1}}, "RPBE against r²SCAN": {"on_each_member's_sign": {"agree": 2, "disagree": 0}, "on_each_pair's_order": {"agree": 0, "disagree": 0, "too_close_to_tell": 1}, "mean_difference": -0.06, "mean_absolute_difference_as_percent_of_the_mean_size": 0.0, "mean_absolute_difference_in_changes_between_members_as_percent_of_their_mean_size": null}, "PBEsol against r²SCAN": {"on_each_member's_sign": {"agree": 2, "disagree": 0}, "on_each_pair's_order": {"agree": 0, "disagree": 0, "too_close_to_tell": 1}, "mean_difference": -0.05, "mean_absolute_difference_as_percent_of_the_mean_size": 0.0, "mean_absolute_difference_in_changes_between_members_as_percent_of_their_mean_size": null}}}, {"quantity": "shift from the substrate's own line, of a surface atom that the species has changed, in eV", "methods_and_checks": ["Plane-wave PAW DFT in VASP 6.6.1, as the difference of total energies with and without a core hole, corrected on a surface for the hole's periodic images. Each functional takes the same structure, which r²SCAN+rVV10 in our DFT code relaxed, mostly from a learned potential's proposal. Each element's binding energies are tied to one measured line, so the functionals' agreement on their size shows little, and it's their changes between members that test them. The runs have a frozen core, and on our test molecules r²SCAN's 2p shifts of Al, Si, P and S were on average 6 to 7% larger than all-electron PySCF's, by up to 0.6 eV, and some metals' were off by as large a share or more. A small shift whose initial- and final-state parts nearly cancel can be off by a larger one. A member with unlike atoms of an element gives the sort that its note names. Unless the quantity names an element, that atom can be of another element from one member to the next, as the one that binds comes first. Outside metals each face has its own zero, its vacuum level, so a change of binding energy between faces includes that of their potentials, and spectra wouldn't show it as it stands. Members can differ in their site and coverage, and their own records have the known errors."], "members": [{"member": "SiF2", "note": "2p3/2 of surface Cu bonded to 9 Cu, and to Si of the species; the mean of 1 at -0.21 and 2 at 0.38 in r²SCAN; its sort is unchecked against measurements", "r²SCAN": 0.19, "RPBE": 0.18, "PBEsol": 0.18}, {"member": "SiF3", "note": "2p3/2 of surface Cu bonded to 9 Cu, and to Si of the species; its sort is unchecked against measurements", "r²SCAN": 0.43, "RPBE": 0.43, "PBEsol": 0.42}], "agreement": {"margin": 0.1, "all methods": {"on_each_member's_sign": {"agree": 2, "disagree": 0}, "on_each_pair's_order": {"agree": 1, "disagree": 0}}, "RPBE against r²SCAN": {"on_each_member's_sign": {"agree": 2, "disagree": 0}, "on_each_pair's_order": {"agree": 1, "disagree": 0}, "mean_difference": -0.005, "mean_absolute_difference_as_percent_of_the_mean_size": 1.6, "mean_absolute_difference_in_changes_between_members_as_percent_of_their_mean_size": 4.2}, "PBEsol against r²SCAN": {"on_each_member's_sign": {"agree": 2, "disagree": 0}, "on_each_pair's_order": {"agree": 1, "disagree": 0}, "mean_difference": -0.01, "mean_absolute_difference_as_percent_of_the_mean_size": 3.2, "mean_absolute_difference_in_changes_between_members_as_percent_of_their_mean_size": 0.0}}}]}